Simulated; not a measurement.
{"series": "Guests put into the same voids of amorphous Ru₈₀P₂₀, in which only the guest changes", "guest": "Ru", "host": "amorphous Ru₈₀P₂₀", "what": "One extra Ru atom, put in turn into each cell's roomiest void and the roomiest that lies 4.5 Å or more from that, and the lowest way that was found out of the place in which it comes to rest. That can be the site of a host atom, which it has pushed away. These are single hops, often uphill or with neighbours moving too, and not a path across the film.", "method": "Plane-wave PAW DFT in our DFT code, in neutral cells at the host's own lattice, with a Gaussian smearing of 0.1 eV and no vibrational terms. r²SCAN relaxed the atoms to about 0.025 eV/Å, and ran climbing-image elastic bands to 0.06, at the one k-point (¼, ¼, ¼) and without the program's default test that a top has only one unstable direction. Its energies are single points with a search for lower electronic states, on a shifted 2×2×2 mesh, with a smooth cutoff centred on 510 eV, and are extrapolated to no smearing. PBEsol and RPBE have the same structures, scaled to the host's volume in that functional, with no relaxation or search of their own, so a very low barrier can come out negative. They start from r²SCAN's state, or for a foreign guest from V to Ni afresh, with a moment on it.", "search": "The learned potential PET-MAD-S 1.6 let the guest fall, up to six times, to any lower state that it found within 2 Å or behind a barrier under 0.3 eV. It then pulled it in up to 16 directions until it rested in a well 2 Å or more away, and relaxed up to six of those paths. r²SCAN ran up to four of the lowest. From r²SCAN's start, another learned potential then made bands to up to 32 points around the guest, and r²SCAN ran up to three of the lowest. Where r²SCAN met a lower start, both searches proposed again from there, for up to six rounds in all. r²SCAN's lowest band from the last start that moves the guest 1.8 Å or more is given, with any that ends in a well preferred. In 2 of the voids a like guest's result pointed to a much lower path or site, so its path, or its whole structure with this guest in its place, was tried too, with more rounds from any lower start. ", "definitions": "The solution energy is the cell's with the guest, less the host's and that of an atom of the guest's element. Where the host relaxed to a lower state once the guest was taken out, that state is the reference (host_settled_by_eV). The barrier is the path's top over its start, and the top over the element is the sum of those two. Any settling of the glass along the path counts in its top and end. Where the guest's resting place includes the chief moves of a still lower state, which the same cell reached once a guest was taken out in another run, that one is the reference (host_settled_in_another_run_by_eV). An element's reference is its crystal, relaxed in each functional: hexagonal close-packed Ru. A rate is (kT/h) exp(−barrier/kT), with that prefactor assumed, for a guest that is already at the start. It ignores the hop back, and so is no rate of diffusion. Neighbours lie within 0.45 Å of the sum of the two covalent radii. Charges and volumes are Bader's, and are null where the program warned of unstable basins at or beside the guest, and for Be, whose charges proved erratic. Moments are Hirshfeld's, and in a host that is otherwise no magnet a small one on the cell alone may be an artefact. atoms_near lists those within 3.6 Å of the guest, by their x, y and z from it in Å. band is at the one k-point, and gives each image's distance of the guest from its start in Å, and its energy in eV. Of the other bands, an unfinished one was usually stopped as too high, so its top is no saddle, and one to no well ends under 0.05 eV below its top. band's_warnings are the program's own codes. estimated_change_at_a_relaxed_volume_eV comes from the pressures and the bulk modulus, and isn't included in any value.", "lab_check": "This missed its check. In 16 scored cases in Pd–Cu–Si and Fe–Ni–B glasses, the main method's mean barrier was on average 58% from the measured activation energy of diffusion (as tabulated by Faupel et al., Rev. Mod. Phys., 2003), and too low in all, where our mark was 25%. So these single hops' barriers and rates shouldn't be taken for those of long-range diffusion. Changes between guests in one glass were off by a mean of 0.84 eV, or 95% of their measured size, and 29 of the 45 over 0.3 eV had the right sign. No solution energy was checked.", "known_errors": "Sites differ, so in nitrides and carbides a case's mean solution energy has a standard error of about 0.24 eV (34% of its typical size), and its mean barrier one of 0.23 eV (18%). In other hosts those are 0.16 eV (26%) and 0.18 eV (16%). A missed path leaves a barrier too high, and a missed site leaves a solution energy too high and usually its barrier too low. A settling of the glass that no run exposed counts as binding, and leaves a solution energy too low. The later rounds of the search lowered the first round's top by over 0.1 eV in 161 of 791 voids. In 5% of hops the motion across the top is chiefly the host's, so the barrier of the guest's own step may differ. In 15 cases, a search twice as hard from another seed moved 90 solution energies by a mean of 0.24 eV (31% of their mean size): 22 down and 14 up by over 0.1 eV, and at worst by 2.0. It moved 88 barriers by a mean of 0.29 eV (22% of their mean size): 22 down and 24 up by over 0.1 eV, and at worst by 2.5. It moved those 15 cases' mean barriers by a mean of 0.16 eV (12% of their mean size). Going from the one k-point to the mesh moved 1309 barriers of voids and vacancies by a mean of 0.05 eV (5% of their mean size), and a 3×3×3 mesh then moved 16 voids' barriers by a mean of 0.02 eV (1% of their mean size). VASP's r²SCAN, on the same structures, differed from 23 barriers by a mean of 0.005 eV (0.5% of their mean size). The test of a top's order left 13 voids' barriers unchanged, 12 of them in metallic glasses. Three more, in trial cells of nitrides, gave no comparison, as the repeat found a lower start. No larger cell was tried.", "the_host": {"cells": "3 periodic cells with no surface, chosen from four or five for a low energy and no strong Bragg peak, though so small a cell can be partly ordered or demixed. Learned potentials quenched them from the melt (NEP89, under 1 GPa, at about 2 and 40 K/ps). The learned PET-MAD-S 1.6 annealed each briefly and kept whichever of 500 or more local disturbances, swaps of unlike atoms among them, lowered it, and r²SCAN relaxed it to about zero stress. Such a glass can still settle further, and a deposited film can be more porous, less pure or crystalline.", "atoms_in_a_cell": {"P": 20, "Ru": 80}, "in_r²SCAN_without_spin": {"density_g_cm3": 10.66, "one_cell's_rough_bulk_modulus_GPa": 290, "states_at_the_Fermi_level_per_eV_and_atom": 0.82, "mean_Bader_charges_e": {"P": -0.18, "Ru": 0.04}}}, "over_the_voids": {"solution_energy_eV": {"count": 6, "r²SCAN's_range": [0.25], "r²SCAN's_standard_error": 0.16, "methods'_agreement_beyond_0.05_eV": {"on_each_member's_sign": {"agree": 6, "disagree": 0}, "on_each_pair's_order": {"agree": 13, "disagree": 0, "too_close_to_tell": 2}}}, "barrier_eV": {"count": 6, "r²SCAN's_range": [0.82], "r²SCAN's_standard_error": 0.12, "methods'_agreement_beyond_0.05_eV": {"on_each_member's_sign": {"agree": 6, "disagree": 0}, "on_each_pair's_order": {"agree": 10, "disagree": 1, "too_close_to_tell": 4}}}, "top_over_the_element_eV": {"count": 6, "r²SCAN's_range": [1.32], "r²SCAN's_standard_error": 0.25, "methods'_agreement_beyond_0.05_eV": {"on_each_member's_sign": {"agree": 6, "disagree": 0}, "on_each_pair's_order": {"agree": 12, "disagree": 1, "too_close_to_tell": 2}}}}, "voids": [{"cell": 1, "solution_energy_eV": {"PBEsol": 0.96, "RPBE": 0.97}, "barrier_eV": {"PBEsol": 1.52, "RPBE": 1.23}, "top_over_the_element_eV": {"PBEsol": 2.48, "RPBE": 2.2}, "end_over_start_eV": {"PBEsol": 0.55, "RPBE": 0.37}, "log10_of_the_hop's_rate_per_s": {"100 °C": {"r²SCAN": -4.7, "PBEsol": -7.7, "RPBE": -3.7, "spread": 4.0}, "400 °C": {"r²SCAN": 3.4, "PBEsol": 1.7, "RPBE": 3.9, "spread": 2.2}}, "in_r²SCAN": {"start's_distance_from_the_void_Å": 0.7, "at_the_start": {"neighbours": {"P": {"count": 1, "shortest_Å": 2.34, "mean_Å": 2.34}, "Ru": {"count": 10, "shortest_Å": 2.48, "mean_Å": 2.71}}, "charge_e": 0.06, "volume_Å³": 13.4, "moment_μB": 0.0, "atoms_near": "P -0.17 1.10 -2.06; Ru -0.74 -1.77 -1.58; Ru -1.58 1.54 1.22; Ru 0.62 2.48 -0.20; Ru -0.09 -1.25 2.24; Ru 1.82 -1.80 0.30; Ru 1.57 -0.58 -2.06; Ru 0.95 1.38 2.17; Ru 2.66 0.75 -0.11; Ru -2.86 -0.41 -0.16; P 2.30 -0.46 2.20; P 0.11 -3.21 0.29; Ru -1.95 -2.59 0.84; Ru -2.20 0.11 -2.72; P -1.02 0.57 3.38"}, "host_atoms_displaced_over_1_Å_at_the_start": {"Ru": 1}, "rise_in_the_cell's_pressure_on_insertion_GPa": 3.09, "estimated_change_at_a_relaxed_volume_eV": {"solution_energy": -0.15, "barrier": -0.14}, "at_the_top": {"neighbours": {"P": {"count": 2, "shortest_Å": 2.3, "mean_Å": 2.62}, "Ru": {"count": 9, "shortest_Å": 2.42, "mean_Å": 2.64}}, "charge_e": 0.05, "volume_Å³": 13.4, "moment_μB": 0.0}, "moving_most_across_the_top": "Ru, 2.4 Å from the guest", "at_the_end": {"neighbours": {"P": {"count": 2, "shortest_Å": 2.27, "mean_Å": 2.41}, "Ru": {"count": 10, "shortest_Å": 2.55, "mean_Å": 2.8}}, "charge_e": 0.04, "volume_Å³": 14.1, "moment_μB": 0.0}, "jump_Å": 2.55, "neighbours_left_behind": 5, "other_atoms_that_moved_over_1_Å": ["Ru 2.3", "Ru 1.5", "P 1.0", "P 1.0"], "band": [[0.0, 0.0], [0.1, 0.18], [0.2, 0.24], [0.2, 0.31], [0.2, 0.6], [0.7, 0.72], [1.3, 0.93], [1.5, 1.34], [1.5, 1.41], [2.2, 0.64], [2.5, 0.47]], "other_bands'_tops_eV": ["1.73 (unfinished)", "1.83 (unfinished)", "1.87 (unfinished)", "1.93 (unfinished)", "2.11 (unfinished)"], "moved_with_spin": false, "rise_in_the_cell's_pressure_from_start_to_top_GPa": 1.27}}, {"cell": 1, "solution_energy_eV": {"r²SCAN": 0.54, "PBEsol": 0.5, "RPBE": 0.5}, "barrier_eV": {"r²SCAN": 0.86, "PBEsol": 1.04, "RPBE": 0.76}, "top_over_the_element_eV": {"r²SCAN": 1.4, "PBEsol": 1.55, "RPBE": 1.26}, "end_over_start_eV": {"r²SCAN": 0.5, "PBEsol": 0.7, "RPBE": 0.45}, "log10_of_the_hop's_rate_per_s": {"100 °C": {"r²SCAN": 1.3, "PBEsol": -1.2, "RPBE": 2.7, "spread": 3.9}, "400 °C": {"r²SCAN": 6.7, "PBEsol": 5.3, "RPBE": 7.5, "spread": 2.2}}, "in_r²SCAN": {"start's_distance_from_the_void_Å": 0.6, "at_the_start": {"neighbours": {"P": {"count": 2, "shortest_Å": 2.29, "mean_Å": 2.36}, "Ru": {"count": 9, "shortest_Å": 2.47, "mean_Å": 2.68}}, "charge_e": 0.01, "volume_Å³": 13.2, "moment_μB": 0.0}, "host_atoms_displaced_over_1_Å_at_the_start": {"P": 1}, "rise_in_the_cell's_pressure_on_insertion_GPa": 2.98, "estimated_change_at_a_relaxed_volume_eV": {"solution_energy": -0.14, "barrier": -0.13}, "at_the_top": {"neighbours": {"P": {"count": 2, "shortest_Å": 2.27, "mean_Å": 2.53}, "Ru": {"count": 10, "shortest_Å": 2.58, "mean_Å": 2.7}}, "charge_e": 0.02, "volume_Å³": 13.6, "moment_μB": 0.0}, "moving_most_across_the_top": "P, 2.3 Å from the guest", "at_the_end": {"neighbours": {"P": {"count": 1, "shortest_Å": 2.26, "mean_Å": 2.26}, "Ru": {"count": 11, "shortest_Å": 2.53, "mean_Å": 2.82}}, "charge_e": -0.01, "volume_Å³": 14.8, "moment_μB": 0.0}, "jump_Å": 2.27, "neighbours_left_behind": 5, "other_atoms_that_moved_over_1_Å": ["Ru 2.4", "P 2.0"], "band": [[0.0, 0.0], [0.0, 0.39], [0.2, 0.83], [0.6, 0.89], [0.7, 0.69], [0.7], [1.0, 0.99], [1.6, 0.75], [2.0, 0.61], [2.2, 0.86], [2.3, 0.72]], "band's_warnings": ["neb_end_point"], "other_bands'_tops_eV": ["1.16", "1.36", "1.50", "1.90 (unfinished)", "1.99 (unfinished)", "2.05 (unfinished)", "2.11 (unfinished)"], "moved_with_spin": false, "rise_in_the_cell's_pressure_from_start_to_top_GPa": 1.26}}, {"cell": 2, "barrier_eV": {"PBEsol": 1.62, "RPBE": 1.46}, "end_over_start_eV": {"PBEsol": 0.62}, "log10_of_the_hop's_rate_per_s": {"100 °C": {"r²SCAN": -7.0, "PBEsol": -9.0, "RPBE": -6.9, "spread": 2.1}, "400 °C": {"r²SCAN": 2.1, "PBEsol": 1.0, "RPBE": 2.2, "spread": 1.2}}, "in_r²SCAN": {"start's_distance_from_the_void_Å": 0.9, "at_the_start": {"neighbours": {"P": {"count": 4, "shortest_Å": 2.28, "mean_Å": 2.68}, "Ru": {"count": 9, "shortest_Å": 2.49, "mean_Å": 2.71}}, "charge_e": 0.06, "volume_Å³": 13.2, "moment_μB": 0.0}, "host_atoms_displaced_over_1_Å_at_the_start": {}, "rise_in_the_cell's_pressure_on_insertion_GPa": 2.59, "estimated_change_at_a_relaxed_volume_eV": {"solution_energy": -0.1, "barrier": -0.07}, "at_the_top": {"neighbours": {"P": {"count": 3, "shortest_Å": 2.28, "mean_Å": 2.6}, "Ru": {"count": 8, "shortest_Å": 2.47, "mean_Å": 2.68}}, "charge_e": 0.05, "volume_Å³": 13.9, "moment_μB": 0.0}, "moving_most_across_the_top": "the guest", "at_the_end": {"neighbours": {"P": {"count": 1, "shortest_Å": 2.42, "mean_Å": 2.42}, "Ru": {"count": 10, "shortest_Å": 2.55, "mean_Å": 2.71}}, "charge_e": 0.05, "volume_Å³": 14.3, "moment_μB": 0.0}, "jump_Å": 2.34, "neighbours_left_behind": 7, "other_atoms_that_moved_over_1_Å": ["Ru 2.0", "Ru 1.4", "P 1.1"], "band": [[0.0, 0.0], [0.1, 0.15], [0.2, 0.41], [0.2, 1.01], [0.7, 1.28], [1.3, 1.34], [1.7, 1.24], [1.9, 1.18], [2.4, 0.71], [2.5, 0.6], [2.3, 0.46]], "other_bands'_tops_eV": ["1.41", "1.91 (unfinished)", "2.07 (unfinished)", "2.11 (unfinished)", "1.64 (unfinished)"], "moved_with_spin": false, "rise_in_the_cell's_pressure_from_start_to_top_GPa": 0.78}}, {"cell": 2, "took_the_site_of_a_host_atom": "P", "solution_energy_eV": {"r²SCAN": 1.09, "PBEsol": 0.96, "RPBE": 0.98}, "barrier_eV": {"r²SCAN": 1.42, "PBEsol": 1.46, "RPBE": 1.36}, "top_over_the_element_eV": {"r²SCAN": 2.52, "PBEsol": 2.42, "RPBE": 2.33}, "end_over_start_eV": {"r²SCAN": 0.75, "PBEsol": 0.91, "RPBE": 0.76}, "log10_of_the_hop's_rate_per_s": {"100 °C": {"r²SCAN": -6.4, "PBEsol": -6.8, "RPBE": -5.4, "spread": 1.4}, "400 °C": {"r²SCAN": 2.5, "PBEsol": 2.2, "RPBE": 3.0, "spread": 0.8}}, "in_r²SCAN": {"start's_distance_from_the_void_Å": 3.6, "at_the_start": {"neighbours": {"P": {"count": 1, "shortest_Å": 2.24, "mean_Å": 2.24}, "Ru": {"count": 10, "shortest_Å": 2.39, "mean_Å": 2.73}}, "charge_e": 0.04, "volume_Å³": 13.8, "moment_μB": 0.0}, "host_atoms_displaced_over_1_Å_at_the_start": {"P": 1}, "rise_in_the_cell's_pressure_on_insertion_GPa": 2.55, "estimated_change_at_a_relaxed_volume_eV": {"solution_energy": -0.09, "barrier": -0.04}, "at_the_top": {"neighbours": {"P": {"count": 2, "shortest_Å": 2.68, "mean_Å": 2.81}, "Ru": {"count": 9, "shortest_Å": 2.31, "mean_Å": 2.64}}, "charge_e": 0.11, "volume_Å³": 13.3, "moment_μB": 0.0}, "moving_most_across_the_top": "the guest", "at_the_end": {"neighbours": {"P": {"count": 1, "shortest_Å": 2.75, "mean_Å": 2.75}, "Ru": {"count": 10, "shortest_Å": 2.31, "mean_Å": 2.79}}, "charge_e": 0.12, "volume_Å³": 14.0, "moment_μB": 0.0}, "jump_Å": 2.37, "neighbours_left_behind": 5, "other_atoms_that_moved_over_1_Å": ["P 2.3", "Ru 1.4", "Ru 1.2"], "band": [[0.0, 0.0], [0.3, 0.3], [0.8, 0.84], [1.3, 1.31], [1.6, 1.31], [1.8, 1.17], [1.7, 1.1], [1.9, 1.24], [2.4, 1.4], [2.6, 1.23], [2.4, 0.85]], "other_bands'_tops_eV": ["1.76 (unfinished)", "1.91 (unfinished)", "2.06 (unfinished)", "2.50 (unfinished)"], "moved_with_spin": false, "rise_in_the_cell's_pressure_from_start_to_top_GPa": 0.51}}, {"cell": 3, "solution_energy_eV": {"r²SCAN": 0.25, "PBEsol": 0.13, "RPBE": 0.24}, "barrier_eV": {"r²SCAN": 1.33, "PBEsol": 1.43, "RPBE": 1.19}, "top_over_the_element_eV": {"r²SCAN": 1.58, "PBEsol": 1.55, "RPBE": 1.43}, "end_over_start_eV": {"PBEsol": 1.26, "RPBE": 0.98}, "log10_of_the_hop's_rate_per_s": {"100 °C": {"r²SCAN": -5.0, "PBEsol": -6.4, "RPBE": -3.2, "spread": 3.2}, "400 °C": {"r²SCAN": 3.2, "PBEsol": 2.5, "RPBE": 4.2, "spread": 1.7}}, "in_r²SCAN": {"start's_distance_from_the_void_Å": 0.6, "at_the_start": {"neighbours": {"P": {"count": 2, "shortest_Å": 2.34, "mean_Å": 2.58}, "Ru": {"count": 10, "shortest_Å": 2.63, "mean_Å": 2.72}}, "charge_e": 0.06, "volume_Å³": 13.9, "moment_μB": 0.0, "atoms_near": "P -0.46 2.29 -0.12; Ru 0.70 -2.49 -0.50; Ru -1.03 0.27 -2.41; Ru 1.84 1.82 0.67; Ru 1.46 -0.70 -2.13; Ru 2.58 -0.76 0.26; Ru -1.93 -0.60 1.80; Ru 0.88 1.81 -1.89; Ru -2.14 -1.61 -0.85; P 1.49 0.29 2.36; Ru -0.50 1.72 2.17; Ru 0.63 -1.81 2.07; P -1.28 -2.65 0.95; Ru -3.32 0.79 0.21"}, "host_atoms_displaced_over_1_Å_at_the_start": {"P": 2, "Ru": 2}, "rise_in_the_cell's_pressure_on_insertion_GPa": 2.05, "estimated_change_at_a_relaxed_volume_eV": {"solution_energy": -0.06, "barrier": -0.07}, "at_the_top": {"neighbours": {"P": {"count": 3, "shortest_Å": 2.34, "mean_Å": 2.55}, "Ru": {"count": 9, "shortest_Å": 2.45, "mean_Å": 2.84}}, "charge_e": 0.12, "volume_Å³": 14.5, "moment_μB": 0.0}, "moving_most_across_the_top": "the guest", "at_the_end": {"neighbours": {"P": {"count": 2, "shortest_Å": 2.24, "mean_Å": 2.3}, "Ru": {"count": 8, "shortest_Å": 2.51, "mean_Å": 2.78}}, "charge_e": 0.04, "volume_Å³": 14.8, "moment_μB": 0.0}, "jump_Å": 2.39, "neighbours_left_behind": 8, "other_atoms_that_moved_over_1_Å": ["Ru 2.3", "Ru 1.1"], "band": [[0.0, 0.0], [0.1, 0.12], [0.1, 0.61], [0.3, 0.76], [0.4, 1.15], [0.7, 0.91], [0.9, 0.67], [0.9, 0.48], [1.1, 0.56], [1.9, 1.24], [2.4, 1.06]], "other_bands'_tops_eV": ["1.83", "1.83", "1.92", "2.55 (unfinished)", "3.18 (unfinished)", "3.47 (unfinished)"], "moved_with_spin": false, "rise_in_the_cell's_pressure_from_start_to_top_GPa": 0.93}}, {"cell": 3, "solution_energy_eV": {"r²SCAN": 0.5, "PBEsol": 0.4, "RPBE": 0.44}, "barrier_eV": {"r²SCAN": 0.82, "PBEsol": 1.0, "RPBE": 0.81}, "top_over_the_element_eV": {"r²SCAN": 1.32, "PBEsol": 1.39, "RPBE": 1.26}, "end_over_start_eV": {"r²SCAN": -0.1, "PBEsol": 0.01, "RPBE": -0.05}, "log10_of_the_hop's_rate_per_s": {"100 °C": {"r²SCAN": 1.8, "PBEsol": -0.6, "RPBE": 1.9, "spread": 2.5}, "400 °C": {"r²SCAN": 7.0, "PBEsol": 5.7, "RPBE": 7.0, "spread": 1.3}}, "host_settled_in_another_run_by_eV": {"r²SCAN": 0.19}, "in_r²SCAN": {"start's_distance_from_the_void_Å": 0.9, "at_the_start": {"neighbours": {"P": {"count": 2, "shortest_Å": 2.4, "mean_Å": 2.59}, "Ru": {"count": 9, "shortest_Å": 2.5, "mean_Å": 2.72}}, "charge_e": 0.11, "volume_Å³": 13.9, "moment_μB": 0.0}, "host_atoms_displaced_over_1_Å_at_the_start": {"P": 2, "Ru": 2}, "rise_in_the_cell's_pressure_on_insertion_GPa": 2.13, "estimated_change_at_a_relaxed_volume_eV": {"solution_energy": -0.04, "barrier": -0.05}, "at_the_top": {"neighbours": {"P": {"count": 1, "shortest_Å": 2.31, "mean_Å": 2.31}, "Ru": {"count": 11, "shortest_Å": 2.43, "mean_Å": 2.85}}, "charge_e": 0.07, "volume_Å³": 14.4, "moment_μB": 0.0}, "moving_most_across_the_top": "the guest", "at_the_end": {"neighbours": {"P": {"count": 1, "shortest_Å": 2.33, "mean_Å": 2.33}, "Ru": {"count": 10, "shortest_Å": 2.47, "mean_Å": 2.67}}, "charge_e": 0.01, "volume_Å³": 13.3, "moment_μB": 0.0}, "jump_Å": 2.06, "neighbours_left_behind": 4, "other_atoms_that_moved_over_1_Å": ["P 1.6", "Ru 1.5"], "band": [[0.0, 0.0], [0.2, 0.03], [0.4, 0.15], [0.5, 0.2], [0.5, 0.46], [1.0, 0.83], [1.5, 0.67], [1.6, 0.54], [1.8, 0.43], [1.9, 0.28], [2.1, 0.11]], "other_bands'_tops_eV": ["0.92", "1.33 (unfinished)", "1.40 (unfinished)", "1.45 (unfinished)"], "moved_with_spin": false, "rise_in_the_cell's_pressure_from_start_to_top_GPa": 0.8}}], "run_times": ["a search for paths on the learned potential PET-MAD-S 1.6 (101 atoms): 4,630 s on 16 vCPUs (AMD EPYC).", "r²SCAN relaxations and elastic bands in our DFT code, for a guest in a void, 11 runs (101 atoms): 61 to 176 s each on one H200.", "searches for saddles and their ends with a learned potential, and not DFT, 6 runs (101 atoms): 111 to 165 s each on one shared H100.", "searches for lower electronic states, and single points in r²SCAN, PBEsol and RPBE, in our DFT code, 6 runs (100 to 101 atoms): 35 to 97 s each on one H200.", "r²SCAN relaxations and elastic bands in our DFT code, for a guest in a void, 4 runs (101 atoms): 49 to 63 s each on one H100.", "searches for lower electronic states, and single points in r²SCAN, PBEsol and RPBE, in our DFT code, 3 runs (100 to 101 atoms): 36 to 112 s each on one H100.", "r²SCAN relaxation of an element's crystal in our DFT code (2 atoms): 12 s on 8 vCPUs (AMD EPYC).", "PBEsol relaxation of an element's crystal in our DFT code (2 atoms): 9 s on 8 vCPUs (AMD EPYC).", "RPBE relaxation of an element's crystal in our DFT code (2 atoms): 8 s on 8 vCPUs (AMD EPYC)."]}